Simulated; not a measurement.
{"formula": "MgHfF6", "space_group": "Fm-3m", "property": "lattice thermal conductivity", "of": {"temperature_K": 300}, "method": {"name": "harmonic phonons by finite displacements in r²SCAN", "program": "Our DFT code for the forces and phonopy 4.13 for the interpolation, with our own scripts for the force constants and sums", "known_error": "In our tests of r²SCAN, 11 of 136 crystals with a measured structure had an imaginary mode, and in 7 crystals whose lowest mode was at 20i to 73i cm⁻¹, VASP's lay within 9 cm⁻¹ of it."}, "notes": ["The values leave out spin–orbit coupling.", "The remaining notes are on the crystal's structure and ground state.", "The gap of a halide in r²SCAN is typically 25 to 35% too narrow, by our tests."], "caution": "Some of these results are doubtful; see the notes after them.", "values": {"conductivity_W_per_m_K": null}, "structure": {"cell": {"a": 7.952}, "sites": [["Mg", "4a", 0, 0, 0], ["Hf", "4b", 0.5, 0.5, 0.5], ["F", "24e", 0.2486, 0, 0]], "relaxed_in": "r²SCAN", "starting_structure": "a calculated one, made by putting other elements into a structure from the Materials Project or the Crystallography Open Database and relaxing it with the learned potential PET-OMat"}, "ground_state": {"method": "r²SCAN", "program": "our DFT code", "energy_above_hull_meV_per_atom": 0, "magnetic_order": "none"}, "notes_on_the_results": {"notes": ["No conductivity was calculated, since the Boltzmann equation needs every phonon to be real.", "There are imaginary modes at 3 of the 8 wavevectors that were calculated. The lowest calculated mode is 21i cm⁻¹ at Γ. It has 100% of its kinetic energy on F. F moves furthest. So the crystal would probably distort at 0 K, unless zero-point motion prevents it. Heat can make such a structure stable, which harmonic phonons can't show."]}, "run_times": {"this_property": ["Our DFT code, r²SCAN single point, 32 runs: from 6 s (8 atoms, 4×4×4 k-mesh) to 44 s (32 atoms, 16 k-points) on 4 vCPUs (AMD EPYC), summing to 16 min.", "Our DFT code, r²SCAN DFPT permittivity and Born charges with their ground state (8 atoms, 4×4×4 k-mesh, further k-points of its own for the field's response): 9 s on 4 vCPUs (AMD EPYC).", "phonopy, phonon spectrum and thermal properties from given force constants (8 atoms): 2 s on 4 vCPUs (Intel Xeon).", "phonopy, phonon density of states from given force constants (8 atoms): 2 s on 4 vCPUs (Intel Xeon).", "Together these used 64 vCPU-minutes."]}}